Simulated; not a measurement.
{"fragment": "CH3CH2CH2CH3", "formula": "C4H10", "face": "TiSi(210)", "about": "Part of a network of reactions for the thermal atomic layer deposition of TiSi on itself. The slab was cut from the crystal at rev-vdW-DF2's lattice (a = 6.520, b = 3.632, c = 4.994 Å), and is 8.2 Å thick, with its lowest 56% of atoms held and Si outermost. In rev-vdW-DF2 it had the lowest surface energy of 38 endings of 9 low-index faces that aren't polar, each in its smallest cell, at chemical potentials midway between those of the film's equilibria with its two neighbouring solids. In rev-vdW-DF2's tests of this slab with Cl, CO and an adatom, a finer k-mesh than the energies' moved an energy of adsorption by up to 0.005 eV (0.3%), a wider cell (where the site was the same) by 0.006 eV (0.4%), and more held layers by 0.03 eV (1.6%), where the percentages are of those energies' mean size.", "method": "Plane-wave PAW DFT. rev-vdW-DF2 made the structures and vibrations, from starts that learned potentials proposed, and r²SCAN+rVV10, optB88-vdW and RPBE are single points on those structures. optB88-vdW is close kin to rev-vdW-DF2, so their agreement shows little, and RPBE has no dispersion, so it binds large fragments too weakly. A star marks what is adsorbed. Each fragment is alone in its cell on a clean face, where a film that grows is crowded and rough. Energies are electronic, with no zero-point energy unless they say so. The slab is Ti32Si32, with its lowest 36 atoms held, in a cell of 0.97 nm² by 25 Å, with a dipole correction. Its k-mesh is 2×2 shifted for structures and 3×3 shifted for energies, which are extrapolated from a Gaussian smearing of 0.2 eV. Each energy had a search for lower electronic states. rev-vdW-DF2's also tested for a magnet, and the other methods have spin only where it found one. Free molecules and solids were relaxed in rev-vdW-DF2 too, in cells and meshes of their own, and each method has one cutoff for them and the slab. Atoms count as bonded within 1.22 times the sum of their covalent radii plus 0.1 Å, and hollows of different stacking aren't told apart. Wavenumbers are with the slab held still, so by the reduced mass the stretch of a bond to one of its atoms is too low, by up to about half where that atom is much the lighter.", "search": "The learned potential PET-MAD relaxed 112 starts, which were made by docking it at random sites. It then tried 64 changes to the lowest. Another learned potential relaxed 144 more starts. DFT relaxed 5 of the proposed structures.", "known_errors": ["Against 9 binding energies of H, O and small molecules on Ru, Rh and Ir, derived from measurements, the mean absolute error was 0.33 eV (29% of the mean size) in rev-vdW-DF2, 0.49 (43%) in r²SCAN+rVV10, 0.33 (29%) in optB88-vdW and 0.29 (25%) in RPBE. In rev-vdW-DF2, all of them were too strong. RPBE's error is mostly that of NH₃ and two alkanes, which it binds too weakly or not at all. In rev-vdW-DF2, 7 differences between them of over 0.2 eV (0.61 on average) were 25% off, and 100% had the right sign. So rev-vdW-DF2 missed our pass mark (0.2 eV and 25%, with differences under 50% off and 85% right in sign). Trends between faces are barely tested. No measured case had a halogen, a precursor or a large ligand, or was on Mo or a compound.", "A random 75 early fragments were searched again, about three times as hard and from another seed. In rev-vdW-DF2 that found a state over 0.1 eV lower (3% of a mean formation energy) in 6 of them, by at most 0.8 eV. The larger ones among them had had about 50 to 65 starts on PET-MAD, where later ones have 112."], "adsorption_energy_eV": {"reaction": "CH3CH2CH2CH3(g) → CH3CH2CH2CH3*", "rev-vdW-DF2": -0.49, "r²SCAN+rVV10": -0.52, "optB88-vdW": -0.56, "RPBE": 0.24, "range": "0.80 eV, 177% of their mean size (0.07 eV without RPBE)", "signs": "differ, but only by RPBE's"}, "formation_energy_eV": {"reaction": "4 CH4(g) → CH3CH2CH2CH3* + 3 H2(g)", "rev-vdW-DF2": 1.46, "r²SCAN+rVV10": 1.69, "optB88-vdW": 1.39, "RPBE": 2.62, "range": "1.23 eV, 69% of their mean size (0.30 eV without RPBE)", "signs": "agree"}, "desorption": {"about": "Whole, by detailed balance with an ideal gas, assuming that every collision sticks with no barrier, on 15 sites a nm². It may react sooner. The adsorbate's atoms vibrate harmonically on a rigid slab, with imaginary modes and those under 50 cm⁻¹ raised to that, which understates the entropy of what is loosely bound.", "°C": [200, 300, 400], "rev-vdW-DF2_zero_point_change_on_adsorbing_eV": 0.01, "free_energy_of_adsorption_at_10_Pa_eV": {"rev-vdW-DF2": [0.67, 0.9, 1.13], "r²SCAN+rVV10": [0.64, 0.87, 1.1], "optB88-vdW": [0.6, 0.83, 1.06]}, "log10_rate_constant_per_s": {"rev-vdW-DF2": [11.1, 11.9, 12.4], "r²SCAN+rVV10": [10.8, 11.6, 12.2], "optB88-vdW": [10.4, 11.3, 11.9], "range": [0.7, 0.6, 0.5]}, "unbound_at_this_structure_or_too_weakly_bound_for_a_rate_in": ["RPBE"]}, "in_rev-vdW-DF2": {"bonded": "no bond to the slab", "bonds_to_the_slab_Å": "none, and the nearest contact is 2.18 Å", "own_bonds_Å": {"C1–C5": 1.53, "C5–C8": 1.53, "C8–C11": 1.53}, "bader_charge_e": -0.07, "bader_charges_e": {"C1": 0.03, "C5": 0.01, "C8": 0.06, "C11": 0.02}, "work_function_eV": {"clean": 4.59, "with_it": 4.14}, "largest_move_of_a_slab_atom_Å": 0.1, "wavenumbers_cm-1": "31 51 57 76 93 134 134 208 240 347 444 742 795 838 934 951 964 1052 1120 1169 1196 1250 1277 1321 1359 1365 1424 1437 1439 1446 1451 1477 2673 2861 2918 2924 2937 2950 2990 3001 3006 3012", "structure_Å": "C1 0.00 0.00 3.18; H2 0.88 0.16 2.54; H3 0.14 0.58 4.11; H4 -0.02 -1.07 3.45; C5 -1.29 0.43 2.48; H6 -1.19 1.47 2.13; H7 -1.42 -0.25 1.59; C8 -2.56 0.29 3.33; H9 -2.39 0.81 4.29; H10 -3.38 0.82 2.82; C11 -2.97 -1.16 3.57; H12 -3.89 -1.21 4.16; H13 -2.19 -1.73 4.10; H14 -3.16 -1.68 2.61"}, "run_times": ["a search for a fragment's poses with the learned potential PET-MAD (78 atoms): 844 s on 16 vCPUs (Intel Xeon).", "relaxations with a learned potential, and not DFT (78 atoms): 24 s on one shared H100.", "rev-vdW-DF2 relaxation of a slab, 6 runs (64 to 78 atoms): 52 to 292 s each on 16 vCPUs (AMD EPYC, Intel Xeon).", "rev-vdW-DF2 single point on a slab, with a search for lower electronic states, 3 runs (64 to 78 atoms): 60 to 227 s each on 16 vCPUs (AMD EPYC, Intel Xeon).", "r²SCAN+rVV10 single point on a slab, with a search for lower electronic states, 2 runs (64 to 78 atoms): 116 to 346 s each on 16 vCPUs (AMD EPYC, Intel Xeon).", "optB88-vdW single point on a slab, with a search for lower electronic states, 2 runs (64 to 78 atoms): 63 to 72 s each on 16 vCPUs (AMD EPYC, Intel Xeon).", "RPBE single point on a slab, with a search for lower electronic states, 2 runs (64 to 78 atoms): 32 to 44 s each on 16 vCPUs (Intel Xeon).", "rev-vdW-DF2 force constants of an adsorbate by finite differences in the DFT code, 3 runs (78 atoms): 322 to 615 s each on 16 vCPUs (AMD EPYC, Intel Xeon)."]}